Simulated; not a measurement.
{"formula": "C10H8Br2HgN2S2", "space_group": "C2/c", "property": "refractive index and optical absorption", "method": {"name": "r²SCAN+rVV10 by independent particles, moved to HSE06's gap, without excitons, local fields, phonons or spin–orbit coupling", "program": "dft", "known_error": "In our tests on 54 crystals with direct gaps over 1.2 eV, it missed the refractive index measured below the gap by 3% on average, while Abbe numbers were about a quarter too high, and absorption near the edge was often only half the measured."}, "notes": ["Local fields would lower the index and the absorption most for light polarised perpendicular to its chains. If p, d or f levels of Hg form a band edge, spin–orbit coupling mixes them, which can brighten a weak or forbidden transition, though not one that parity forbids.", "Coordinates of k are in the reciprocal axes of the conventional cell.", "The remaining notes are on the crystal's structure and ground state.", "The gap in r²SCAN+rVV10 is typically 20 to 30% too narrow, by our tests."], "structure": {"cell": {"a": 13.357, "b": 9.677, "c": 11.024, "beta": 92.36}, "sites": [["N", "8f", 0.0264, 0.1726, 0.415], ["H", "8f", 0.1029, 0.3062, 0.8582], ["H", "8f", 0.113, 0.1296, 0.0207], ["H", "8f", 0.1672, 0.2297, 0.3626], ["H", "8f", 0.1897, 0.414, 0.5177], ["Hg", "4e", 0, 0.0069, 0.25], ["C", "8f", 0.0445, 0.3749, 0.5929], ["C", "8f", 0.0413, 0.2936, 0.9181], ["C", "8f", 0.047, 0.1944, 0.0086], ["C", "8f", 0.1091, 0.2505, 0.4262], ["C", "8f", 0.1215, 0.353, 0.513], ["S", "8f", 0.0637, 0.5058, 0.7031], ["Br", "8f", 0.1822, 0.0476, 0.7242]], "relaxed_in": "r²SCAN+rVV10", "starting_structure": "a measured one from the Crystallography Open Database"}, "values": {"refractive_index_at_long_wavelengths": 1.88, "electronic_permittivity": 3.54, "refractive_index_at_589_nm": 1.94, "refractive_index_at_589_nm_by_polarisation": {"at 33° from c": 1.86, "along b": 1.87, "at 31° from a": 2.09}, "birefringence_at_long_wavelengths": 0.215, "birefringence_at_589_nm": 0.235, "abbe_number": 20, "onset_of_direct_absorption_at_1_per_μm_eV": 4.25, "onset_above_band_gap_eV": 0.04, "onset_of_direct_absorption_at_10_per_μm_eV": 4.32, "direct_absorption_at_589_nm_per_μm": 0, "efficiency_of_an_ideal_solar_cell_0.5_μm_thick_by_direct_absorption_percent": 0.0}, "ground_state": {"method": "r²SCAN+rVV10", "program": "dft", "energy_above_hull_meV_per_atom": 273, "magnetic_order": "none"}, "notes_on_the_results": {"notes": ["Every transition is moved up by 0.80 eV, which makes the least direct gap 4.25 eV, as in HSE06. The band gap in HSE06 is 4.21 eV, and without phonons nothing is absorbed between the two.", "The transition across r²SCAN+rVV10's least direct gap, at a point near k = (0, 0.13, 0), is weak: its Kane energy 2|p|²/m is 0.13 eV, as a mean over polarisations. The first transition at that point whose mean Kane energy is 1 eV or more lies 0.57 eV higher. But absorption is strong just above that gap, so the transition across the least direct gap doesn't describe the edge.", "The polarisations' onsets lie close together: their spread, from where one reaches 1 per μm to where all do, is 0.06 eV.", "Up to 11 eV, the mean ε₂, smoothed, has peaks of 3.9 at 5.0 eV, 5.9 at 6.0 eV, 3.0 at 7.8 eV and 3.2 at 8.6 eV.", "The onsets share the error of HSE06's gap. In our tests on crystals other than halides to which it gave 4 to 6 eV, HSE06 missed 14 measured band gaps by 0.4 eV on average, nearly always too narrow, and 28 edges of absorption by as much, either way.", "The remaining notes are on the crystal's structure and ground state.", "Its volume ends 6% smaller than in the measured structure from which it began. The calculation leaves out thermal and zero-point expansion."]}, "run_times": {"this_property": ["HSE06 single point with band energies (50 atoms, 8 k-points, bands at 5 k-points): 45 s on 32 vCPUs (AMD EPYC).", "r²SCAN+rVV10 single point with independent-particle optics, 2 runs (50 atoms, 30 k-points): 52 s (1 k-point for the optics, 79 empty bands) and 6.4 min (151 empty bands) on 16 vCPUs.", "Together these used 2.3 vCPU-hours."]}}